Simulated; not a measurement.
{"formula": "ScZr3Ir2", "space_group": "Pmc2_1", "property": "optical response and colour of a metal", "method": {"name": "r²SCAN", "program": "dft", "known_error": "In our tests on 21 metals, its reflectance near 633 nm missed the measured one by 4 percentage points in the median, but by 19 to 28 in copper, TiN and AuAl₂, and in an earlier test by 38 in VN."}, "notes": ["The spectrum is that of independent particles, without local fields or spin–orbit coupling. The free electrons' damping isn't calculated, but taken as 0.1 eV. The transitions between bands are smeared by 0.1 eV, and their lifetimes, which would smooth peaks and dips, are left out.", "A reflectance is a flat surface's at normal incidence, and the colour is that of its mirror reflection in daylight. They and ε are means over polarisations. The film is free-standing and has that mean ε, and the sunlight is AM1.5G. The sphere is far smaller than the wavelength, and a value for a range is a mean over photon energy. The dip is the lowest clear local minimum from 390 to 750 nm, and its place is only rough.", "The lowest plasmon is taken as the first energy at which ε₁ rises through zero with an ε₂ under 2, or under 5 if that zero is sharp. The strongest peak of energy loss can lie far higher. Over 8 eV ε₁ often grazes zero, so the plasmon can be many eV wide, and another zero could have counted. Its energy hasn't been tested against measurement."], "values": {"unscreened_plasma_energy_of_free_electrons_eV": 2.85, "least_unscreened_plasma_energy_over_polarisations_eV": 2.58, "polarisation_of_plasmon_and_onset": "along a", "lowest_plasmon_eV": 14.12, "interband_onset_eV": null, "reflectance_percent": {"450 nm": 44, "550 nm": 46, "633 nm": 49, "650 nm": 50}, "permittivity_at_633_nm": {"ε1": 4.5, "ε2": 19}, "dip_in_reflectance": {"wavelength_nm": 490, "reflectance_percent": 43}, "interband_ε2": {"0.5 eV": 51, "0.75 eV": 30, "1 eV": 26, "1.25 eV": 23, "1.5 eV": 22, "2 eV": 18, "3 eV": 15, "5 eV": 13}, "colour_CIELAB": {"L*": 74, "a*": 2, "b*": 3, "C*": 3}, "sunlight_absorbed_by_an_opaque_piece_percent": 49, "daylight_through_a_10_nm_film_percent": 27, "width_of_hyperbolic_range_eV": 0.0, "absorption_of_a_small_sphere_in_water_um2_per_um3": {"400 to 700 nm": 12, "700 to 1350 nm": 5.5}, "mean_interband_ε2_from_800_to_2500_nm": 28}, "structure": {"cell": {"a": 4.531, "b": 8.142, "c": 6.652}, "sites": [["Sc", "2a", 0, 0.0751, 0], ["Zr", "2a", 0, 0.3311, 0.3623], ["Zr", "2b", 0.5, 0.1629, 0.66], ["Zr", "2b", 0.5, 0.4231, 0.0167], ["Ir", "2a", 0, 0.3372, 0.7635], ["Ir", "2b", 0.5, 0.1671, 0.2595]], "relaxed_in": "r²SCAN", "starting_structure": "a calculated one from the Alexandria database"}, "ground_state": {"method": "r²SCAN", "program": "dft", "energy_above_hull_meV_per_atom": 0, "magnetic_order": "none"}, "notes_on_the_results": {"notes": ["The free electrons' plasma energy is 2.85 eV (3.3 along a, 2.6 along b and 2.6 along c). The plasmon is given for light polarised along a, where the crystal conducts best. That polarisation's ε₁ first rises through zero at 1.04 eV, but with an ε₂ of 21 that is too damped to count as a plasmon. The lowest zero that is sharp, or has little loss, is the plasmon at 14.12 eV.", "For light polarised along a, the ε₂ of the transitions between bands is already over 1 at 0.3 eV, the lowest energy that is looked at, so no onset is given. A clear window, in which it stays under 1 just above the plasmon, is looked for only where the plasmon lies under 5 eV.", "At 633 nm, depending on the polarisation, it reflects 47% along a, 50% along b and 51% along c, a contrast of 4 points.", "The absorption of a small sphere of it in water has no strong, clear peak between 0.5 and 5 eV, but rises to 42 μm² per μm³ by 5 eV. The sphere's plasmon needs ε₁ near −3.5 and a small ε₂.", "From 0.64 eV to 1.04 eV, ε₁ is negative for one polarisation and positive for another, and that is the widest of several such stretches. But to count as hyperbolic it has to be larger in size than ε₂ in both, and no such range is 0.05 eV wide. Within that stretch it comes nearest at 0.84 eV, where ε is −8.9 + 24i along a, 1.7 + 28i along b and 9.0 + 36i along c."]}, "run_times": {"this_property": ["r²SCAN single point with independent-particle optics (12 atoms, 240 k-points, 120-point k-mesh for the optics, 214 bands, k·p interpolation between the k-points): 2.6 min on 4 vCPUs (AMD EPYC)."]}}